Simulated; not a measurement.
{"formula": "Co2NbSn", "space_group": "Fm-3m", "property": "relaxed structure and formation energy", "method": {"name": "r²SCAN", "program": "dft", "known_error": "On magnetic metals in our tests, it missed measured formation enthalpies by 0.08 eV per atom and volumes by 2% on average. Its competing phases and elements may have used one too. Put on one zero, their energies agreed within 0.13 meV per atom in nine of ten, but about one magnetic run in fifty ended in another state."}, "notes": ["A learned potential took the relaxation's first steps, and DFT finished it. No distortion of lower symmetry was looked for, except any that an order of spins or orbitals brings, so the crystal may be unstable against one.", "The values with spin–orbit coupling rest on a further run, with no atom moved and the spins started along c. All the others leave it out.", "The hull is built from a list of measured and predicted phases of these elements, in the same method. Most of those were relaxed by a learned potential and then loosely by DFT, which in a few left the potential's cell as it was.", "In our tests the cohesive energies of 22 transition metals missed by 0.4 eV per atom on average, and a compound carries its elements' errors in proportion.", "The states at the Fermi level are averaged over about 0.1 eV.", "Our list of phases has no other structure of this formula, so none was compared.", "r²SCAN puts the magnetic metals Cr, Fe and Co too low in energy beside many of their compounds, so one that has been made can seem unstable, most of all where that element is among its competing phases. In our tests, the formation energies of CoSb, Co₂P, Zr₂Co, HfCo₂, FeGe, FeSi and Cr₃Si lay about 0.1 to 0.2 eV per atom above measured ones, but those of Pt's alloys with Cr or Fe (CrPt₃, FePt, FePt₃ and Fe₃Pt) lay about as far below. r²SCAN puts grey tin, the reference for Sn, about 0.1 eV per atom too far below white tin, the metal (against the real difference in Mehl et al., arXiv:2010.07168). So a metal's formation energy can be about 0.1 eV too high for each Sn atom, as our fit to measured intermetallics also finds, with a wide scatter. That changes its energy above the hull only where elemental Sn is a competing phase.", "r²SCAN can give a metal moments that are too large, or that the real one lacks, and can choose the wrong order."], "structure": {"cell": {"a": 6.161}, "sites": [["Co", "8c", 0.25, 0.25, 0.25], ["Nb", "4a", 0, 0, 0], ["Sn", "4b", 0.5, 0.5, 0.5]], "relaxed_in": "r²SCAN", "before_relaxation": {"source": "a measured one from the Crystallography Open Database", "space_group": "Fm-3m", "cell": {"a": 6.153}, "sites": [["Co", "8c", 0.25, 0.25, 0.25], ["Nb", "4a", 0, 0, 0], ["Sn", "4b", 0.5, 0.5, 0.5]]}}, "values": {"formation_energy_eV_per_atom": -0.129, "energy_above_hull_meV_per_atom": 95, "cohesive_energy_eV_per_atom": 4.92, "band_gap_eV": 0.0, "states_at_fermi_level_per_eV_per_atom": 0.35, "unenhanced_sommerfeld_coefficient_mJ_per_K2_per_mol_of_atoms": 0.82, "density_g_per_cm3": 9.36, "volume_Å3_per_atom": 14.61, "magnetic_order": "ferromagnetic", "kind_of_order_is_decided_in_this_method": true, "net_moment_μB_per_formula_unit": 2.99, "formation_energy_with_spin_orbit_eV_per_atom": -0.128, "band_gap_with_spin_orbit_eV": 0.0, "states_at_fermi_level_with_spin_orbit_per_eV_per_atom": 0.35, "dimensions_of_bonding": 3, "is_polar": false, "nearest_neighbours_Å": {"Co–Nb": 2.67, "Co–Sn": 2.67}, "neighbours": {"Co": "4 Sn at 2.67 Å, 4 Nb at 2.67 Å and 6 Co at 3.08 Å", "Nb": "8 Co at 2.67 Å and 6 Sn at 3.08 Å", "Sn": "8 Co at 2.67 Å and 6 Nb at 3.08 Å"}, "lowest_mixture_of_other_formulas": [{"formula": "NbCoSn", "space_group": "F-43m", "share_of_atoms": 0.75, "formation_energy_eV_per_atom": -0.299, "structure_is_from": "the Materials Project"}, {"formula": "Co", "share_of_atoms": 0.25}], "energy_above_that_mixture_meV_per_atom": 95}, "measured": ["Measured at an unlisted temperature: a = 6.153 Å (Ziebeck and Webster, Journal of Physics and Chemistry of Solids 35, 1, 1974; COD 1525519). The relaxed volume is 0.4% larger.", "Measured: density 9.43 g/cm³ (AlCu2Mn type, X-ray density).", "Measured: saturation moment per atom 0.172 μB.", "Measured: saturation moment per atom 0.13 μB (L2_1).", "Measured: volume 14.56 Å³/atom (diffraction)."], "notes_on_the_results": {"notes": ["The formation energy is relative to ferromagnetic fcc Co (lower in r²SCAN than its usual form), bcc Nb and grey Sn.", "The relaxed crystal is itself among the listed phases, one from the Materials Project, and the Materials Project or the COD lists a sample in its space group."]}, "run_times": {"relaxation_and_ground_state": ["r²SCAN single point, 10 runs: from 3 s (4 atoms, 9×9×9 k-mesh, light settings) to 39 s (16 atoms, 384 k-points, spin-polarised) on 4 vCPUs, summing to 2.2 min.", "r²SCAN single point (16 atoms, 256 k-points, spin-polarised, light settings): 11 s on 16 vCPUs (Intel Xeon 6975P-C).", "r²SCAN relaxation, 2 runs (4 atoms, spin-polarised): 6 s (9×9×9 k-mesh, 5 steps) and 16 s (15×15×15 k-mesh, 4 steps) on 4 vCPUs (Intel Xeon).", "r²SCAN relaxation (8 atoms, 360 k-points, spin-polarised, 8 steps): 25 s on 16 vCPUs (Intel Xeon).", "r²SCAN relaxation (16 atoms, 243 k-points, spin-polarised, 6 steps): 4 s on one H100 GPU.", "r²SCAN single point (4 atoms, 9×9×9 k-mesh, spin-polarised, light settings): 11 s on 4 vCPUs (Intel Xeon Platinum 8488C).", "r²SCAN single point with band energies, 3 runs (4 atoms, 15×15×15 k-mesh, spin-polarised): from 10 s (bands at 19 k-points) to 36 s (bands at 132 k-points) on 4 vCPUs, summing to 65 s.", "r²SCAN single point with density of states (4 atoms, 13×13×13 k-mesh, spin-polarised): 8 s on 4 vCPUs (Intel Xeon 6975P-C).", "r²SCAN+SOC single point with density of states (4 atoms, 13×13×13 k-mesh): 1.8 min on 4 vCPUs (AMD EPYC 9R45).", "Together these used 33 vCPU-minutes and 4 s of an H100."]}}